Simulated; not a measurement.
{"formula": "Y12Co6Zn", "space_group": "Im-3", "property": "Bader charges", "method": {"name": "r²SCAN, with Bader's analysis of the density", "program": "our DFT code", "known_error": "In our tests on over 100 crystals, our DFT code's and VASP's mean charges of an element differed by 0.01 e in the median, and by about 0.3 e at most, in perchlorates, where our DFT code's match a calculation with all the electrons."}, "notes": ["A Bader charge is not an oxidation state: in a salt it's usually smaller, and in an alloy it also counts how the atoms share the space.", "Our own script averages the atoms' charges, and gives any maximum of the density on a bond between two like atoms of a non-metal or metalloid to those atoms.", "Electrons between the atoms, as in an electride, count as an atom's unless the density has a maximum there.", "The remaining notes are on the crystal's structure and ground state.", "r²SCAN puts the magnetic metals Cr, Fe and Co too low in energy beside many of their compounds, so one that has been made can seem unstable, most of all where that element is among its competing phases.", "r²SCAN can give a metal moments that are too large, or that the real one lacks, and can choose the wrong order."], "values": {"mean_charges_e": {"Y": 1.21, "Co": -1.82, "Zn": -2.21}, "mean_basin_volumes_Å3": {"Y": 20.3, "Co": 26.0, "Zn": 41.2}, "electrons_outside_the_atoms_per_formula_unit": 1.39}, "structure": {"cell": {"a": 9.694}, "sites": [["Y", "24g", 0, 0.1906, 0.3006], ["Co", "12e", 0.1119, 0, 0.5], ["Zn", "2a", 0, 0, 0]], "relaxed_in": "r²SCAN", "starting_structure": "a calculated one from the Alexandria database"}, "ground_state": {"method": "r²SCAN", "program": "our DFT code", "energy_above_hull_meV_per_atom": 40, "magnetic_order": "ferrimagnetic"}, "notes_on_the_results": {"notes": ["The density has maxima away from the nuclei, whose 1.39 electrons per formula unit belong to no atom.", "The basins leave out 3% of the cell, where the density is under 0.001 electrons per bohr³ or belongs to no atom."]}, "run_times": {"this_property": ["Our DFT code, r²SCAN single point with Bader charges (19 atoms, 6×6×6 k-mesh, spin-polarised): 58 s on 16 vCPUs (AMD EPYC)."]}}